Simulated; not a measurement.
{"formula": "Cs2KNp3S8", "space_group": "R3m", "property": "effective masses", "method": {"name": "r²SCAN+rVV10 without spin–orbit coupling or phonons, as the bare bands' conductivity masses, averaged over each edge's carriers at 300 K", "program": "The DFT code and BoltzTraP2 26.3.1"}, "notes": ["A carrier's mass is the harmonic mean over directions.", "The distance to the next band is the least at one k-point, among the states within 0.1 eV of the edge.", "The masses are averaged over magnetic domains.", "A density-of-states mass is that of one band with both spins which would hold as many carriers.", "The moments are held in their order, which a real crystal may have lost at 300 K. Another order, even of nearly the same energy, can halve or double a heavy mass.", "Values are capped at 50 mₑ. A heavier mass is only rough, and the interpolation's noise can make it far too light.", "In reality an actinide's 5f bands are much changed by spin–orbit coupling and by correlation, which are left out, so the figures for any edge that is made of them are only a rough guide.", "Coordinates of k are in the reciprocal axes of the conventional cell.", "The remaining notes are on the crystal's structure and ground state.", "A partly filled 5f shell has several states in r²SCAN, and a calculation can end in one that is up to 0.1 eV per atom above the lowest, with another gap and another ranking of the magnetic orders.", "The ground state's moments on neptunium are the spins alone, without the orbital moments that spin–orbit coupling brings. The real moments on neptunium, and their order, may be quite different, or they may vanish.", "r²SCAN puts the filled 5f levels of neptunium too high and the empty ones too low, so the real gap may be much wider than r²SCAN's.", "r²SCAN+rVV10 can choose the wrong magnetic order, or give one to a crystal that really has none."], "caution": "Some of these results are doubtful; see the notes after them.", "structure": {"cell": {"a": 8.152, "c": 24.34}, "sites": [["Cs", "3a", 0, 0, 0], ["Cs", "3a", 0, 0, 0.3606], ["K", "3a", 0, 0, 0.6266], ["Np", "9b", 0.1662, 0.8338, 0.8328], ["S", "3a", 0, 0, 0.2237], ["S", "3a", 0, 0, 0.7712], ["S", "9b", 0.1509, 0.8491, 0.1106], ["S", "9b", 0.1815, 0.8185, 0.5568]], "relaxed_in": "r²SCAN+rVV10", "starting_structure": "a calculated one from the Alexandria database"}, "values": {"electron_mass_mₑ": 4.1, "electron_masses_by_direction_mₑ": {"in the ab plane": 2.8, "along c": "over 50"}, "electron_density_of_states_mass_mₑ": 5.2, "effective_density_of_conduction_states_at_300_K_per_cm3": 3e+20, "conduction_bottom_at": "near k = (0.3, 0.3, 0.06)", "distance_to_the_next_conduction_band_of_its_spin_eV": 0.04, "distance_to_the_conduction_bottom_of_the_other_spin_eV": 1.01, "hole_mass_mₑ": 4.2, "hole_masses_by_direction_mₑ": {"in the ab plane": 3.9, "along c": 4.7}, "hole_density_of_states_mass_mₑ": 2.1, "effective_density_of_valence_states_at_300_K_per_cm3": 7.5e+19, "valence_top_at": "zone-boundary point k = (0.5, 0, 0.5)", "distance_to_the_next_valence_band_of_its_spin_eV": 0.05, "distance_to_the_valence_top_of_the_other_spin_eV": 0.6}, "ground_state": {"method": "r²SCAN+rVV10", "program": "dft", "energy_above_hull_meV_per_atom": 101, "magnetic_order": "ferromagnetic", "kind_of_order_is_decided_in_this_method": false}, "notes_on_the_results": {"notes": ["Electrons, whose edge lies at a point near k = (0.3, 0.3, 0.06): 2.78 mₑ in the ab plane and 160 along c, with a harmonic mean of 4.13. Their density-of-states mass, that of one band with both spins which would hold as many carriers as all their valleys do, is 5.21 mₑ. At the edge's own wavevector, the next band of its spin lies 0.27 eV higher. Among the states within 0.1 eV of the edge, that vertical distance falls to about 0.04 eV. The other spin's edge lies about 1.01 eV higher.", "The gap of these bands, 0.56 eV, is well under HSE06's, 1.29, so their edges may be other states than the real ones, or have other shapes.", "The remaining notes are on the crystal's structure and ground state.", "The magnetic order is undecided, since an order that lay near or below parallel spins in rougher runs has no final run on this structure.", "A distortion to a lower symmetry strains the crystal by up to 1.2% and shifts atoms by up to 0.09 Å, which is averaged out in the structure that is given."], "on_the_method": {"known_error": "We have no test on magnets or on bands as narrow as its electrons' and holes', whose masses depend strongly on the functional, and whose real carriers often hop as small polarons."}}, "run_times": {"this_property": ["r²SCAN+rVV10 single point with band energies, 6 runs (14 atoms, 80 k-points, spin-polarised): from 12 min to 24 min (both of those: bands at 320 k-points) on 16 vCPUs (Intel Xeon), summing to 1.8 h.", "BoltzTraP2, band interpolation and Boltzmann transport (14 atoms, 11 bands, 457 irreducible k-points): 6 s on 4 vCPUs (AMD EPYC).", "Together these used 28 vCPU-hours."]}}